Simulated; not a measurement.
{"formula": "Ti3Ir", "space_group": "Pm-3n", "property": "relaxed structure and ground state", "method": {"name": "SCAN", "program": "VASP 6.6.1", "in_general": "The crystal is relaxed with density functional theory in VASP, a plane-wave PAW code, using SCAN, a meta-GGA functional, with spin. DFT starts from a learned potential's guess (PET-MAD or PET-OMat) where that lies near the starting structure, and from the starting structure too where the guess goes far. A few collinear magnetic orders are tried wherever a moment survives, and the relaxation keeps the starting symmetry unless such an order lowers it. All this is at 0 K, for perfectly ordered crystals, without zero-point energy, spin–orbit coupling, a Hubbard U or long-range dispersion forces. VASP gives the energies, forces and stresses, and our own optimiser moves the atoms and the cell, with the stress corrected for the finite cutoff."}, "values": {"volume_Å3_per_atom": 15.42, "density_g_per_cm3": 9.04, "formation_energy_eV_per_atom": -0.73, "band_gap_eV": 0.0, "magnetic_order": "ferrimagnetic", "net_spin_moment_μB_per_formula_unit": 0.42, "largest_atomic_spin_moment_μB": 0.36}, "structure": {"cell": {"a": 4.978}, "sites": [["Ti", "6c", 0.25, 0, 0.5], ["Ir", "2a", 0, 0, 0]], "relaxed_in": "SCAN", "starting_structure": "a measured one from the Crystallography Open Database", "before_relaxation": {"space_group": "Pm-3n", "cell": {"a": 5.009}, "sites": [["Ti", "6c", 0.25, 0, 0.5], ["Ir", "2a", 0, 0, 0]]}}, "measured": ["Measured at an unlisted temperature: a = 5.009 Å (Eremenko et al., Soviet Powder Metallurgy and Metal Ceramics 5, 487, 1966; COD 1537950). The relaxed volume is 1.9% smaller."], "notes_on_the_results": {"notes": ["Relaxed Ti₃Ir: space group Pm-3n, 8 atoms in the primitive cell, 15.42 Å³ per atom, 9.04 g/cm³", "Neighbours: Ti has 10 Ti (2 at 2.49 and 8 at 3.05 Å) and 4 Ir at 2.78 Å. Ir has 12 Ti at 2.78 Å [icosahedron].", "Formation energy: −0.730 eV per atom, from ω-Ti (space group P6/mmm, ferrimagnetic in SCAN, unlike the real metal; SCAN puts this form 27 meV per atom lower than hcp Ti) and fcc Ir (space group Fm-3m).", "Magnetism: ferrimagnetic, with a net moment of 0.42 μB per formula unit (μ₀M = 0.079 T). Spins are parallel out to 2.49 Å, and opposed in 2/3 of the Ti–Ti pairs at 3.05 Å. The moments within atomic spheres, whose radii are about 0.4 of each atom's shortest bond and so grow with it, are Ti 0.33 and −0.36 μB. DFT often gives a metal weak moments that the real one lacks, so these may not be real.", "This is the lowest state found from ten collinear starts. On the structure relaxed from parallel spins, rougher runs with fewer k-points give the states these energies in meV per Ti, by the share of Ti–Ti pairs that are opposed: this order (none at 2.49 Å, 2/3 at 3.05 Å and none at 4.98 Å), −5.3; parallel, 0; none at 2.49 Å, all at 3.05 Å and none at 4.98 Å (0.3 μB on only 2/3 of the Ti), +2.1; 1/3 at 2.49 Å, 2/3 at 3.05 Å and 2/3 at 4.98 Å, +2.4. With each relaxed and with the full k-points, this state lies 5.7 meV per Ti below parallel spins. The list leaves out further states, from +9.4 up.", "Band gap (SCAN): none, so it is a metal. The density of states at the Fermi level, averaged over about 0.1 eV, is 0.89 per eV per atom. Its spin polarisation is 2%, in favour of the minority spin."], "on_the_method": {"caveats": ["Its ground state is ferrimagnetic by opposed spins, unequal in size or number, on sites that are all alike in the starting structure."]}}, "run_times": {"this_calculation": ["VASP, SCAN single point, 10 runs (8 atoms): from 77 s (256 k-points, light settings) to 7.0 min (256 k-points, spin-polarised, light settings) on 4 vCPUs (AMD EPYC), summing to 47 min.", "VASP, SCAN single point, 4 runs (spin-polarised): from 4.5 min (8 atoms, 500 k-points) to 14 min (16 atoms, 128 k-points, light settings) on 16 vCPUs (AMD EPYC), summing to 42 min.", "The learned potential PET-OMat, finite-difference Hessian to precondition DFT's relaxation, 2 runs (8 atoms): 10 to 12 s each on 4 vCPUs (AMD EPYC).", "VASP, SCAN relaxation, 2 runs (8 atoms, spin-polarised, 3 steps): 5.2 min (256 k-points) and 11 min (500 k-points) on 16 vCPUs (AMD EPYC).", "VASP, SCAN single point with band energies (8 atoms, 500 k-points, bands at 100 k-points, spin-polarised): 11 min on 16 vCPUs (AMD EPYC).", "Together these used 21 vCPU-hours."]}}